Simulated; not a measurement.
{"title": "H₂O breaking the Si–Ge back bond of (*Ge)(*GeH)(*Si)Si(OH), with a second H₂O as the proton's relay, on Si₀.₅Ge₀.₅(100), with OH on each dimer's Si and H on its Ge, on alternate sides of the row, at site 2", "sort": "cleavage of a back bond", "process": "chemical etching, by neutral molecules or atoms in a vacuum, with no ions, light or solvent", "equation": "(*Ge)(*GeH)(*Si)Si(OH) + H₂O(g) + H₂O(g) → (*GeH)(*Si)Si(OH)₂ + *GeH + H₂O(g)", "notation": "A star marks an atom that is bound to the rest of the solid, a dot a dangling bond, and (g) one molecule or atom in the gas.", "surface": "Si₀.₅Ge₀.₅(100), with OH on each dimer's Si and H on its Ge, on alternate sides of the row.", "molecules": ["H₂O, water"], "series": [{"series": "A molecule breaks one of a surface atom's bonds (the proton's relay: H₂O; the surface: Si₀.₅Ge₀.₅(100), with OH on each dimer's Si and H on its Ge, on alternate sides of the row; the site: 2; the bond: to *Ge (a back bond); the atom's end groups: (OH); the atom's bonds to the solid: 3)", "what_changes": "the etchant", "here": "H₂O"}, {"series": "A molecule breaks one of a surface atom's bonds (the etchant: H₂O; the surface: Si₀.₅Ge₀.₅(100), with OH on each dimer's Si and H on its Ge, on alternate sides of the row; the site: 2; the bond: to *Ge (a back bond); the atom's end groups: (OH); the atom's bonds to the solid: 3)", "what_changes": "the proton's relay", "here": "H₂O"}, {"series": "A molecule breaks one of a surface atom's bonds (the etchant: H₂O; the proton's relay: H₂O; the surface: Si₀.₅Ge₀.₅(100), with OH on each dimer's Si and H on its Ge, on alternate sides of the row; the site: 2; the atom's end groups: (OH); the atom's bonds to the solid: 3; the kind of bond: one to the solid)", "what_changes": "the bond", "here": "to *Ge (a back bond)"}, {"series": "A molecule breaks one of a surface atom's bonds (the etchant: H₂O; the proton's relay: H₂O; the atom's end groups: (OH); the atom's bonds to the solid: 3; the kind of bond: one to the solid)", "what_changes": "the surface and its site, and where an atom has unlike bonds the one that breaks", "here": "Si₀.₅Ge₀.₅(100), with OH on each dimer's Si and H on its Ge, on alternate sides of the row; site 2; (*Ge)(*GeH)(*Si)Si(OH); bond to *Ge (a back bond)"}], "method": {"slab": "The slab was cut from the bulk crystal, with 7 atomic layers and an H-capped back. The lowest 2 layers and their H are held. The best arrangements from annealing with the learned potential PET-MAD-S were at most 0.01 eV lower in DFT. For this record DFT relaxed all but the 32 held atoms of the slab's 84 (Ge₂₈Si₂₈H₂₄O₄), in a periodic cell of 11.07 by 11.07 Å at 90° (1.22 nm²) that is 27.5 Å high. The cell's sides and the held atoms' places were set beforehand, with our DFT code, another plane-wave PAW code.", "dft": "Plane-wave PAW DFT in VASP 6.6.1, with a cutoff of 500 eV, a 2×2 mesh of k-points shifted from Γ by 0.5 and 0.5 of a step, Gaussian smearing of 0.01 eV and a dipole correction. Each gas is one molecule in a box, at the same cutoff. The PAW datasets are VASP's Ge_GW, Ge_d, H_GW, O_GW_new and Si, whose projectors are applied in real space on slabs. Of an element's two, the one with the d shell as valence is for its atoms in the bonds that the search named, those that leave, those bound to N, O or F before the step, and a gas's. Structures were converged on r²SCAN+rVV10's own forces, to 0.03 eV/Å unless a doubt says otherwise, by our optimiser, in which a learned potential only chooses the next point. Each energy is then a single point from a fresh start, with its total moment held at a whole number. Where a closed shell on a slab had orbitals that polarise easily, or a narrow gap, a start with opposed moments was tried too, and a triplet if that won, if the gap was narrow or, in r²SCAN+rVV10, if one atom had filled and empty levels close together. A molecule with a small gap was tried at other total moments. Other methods began from r²SCAN+rVV10's moments, and on a slab kept an open shell's total. The lowest state is given, and that search can miss a lower one. The values in HSE06-D3(BJ), rev-vdW-DF2 and RPBE are such single points on r²SCAN+rVV10's structures, and not those methods' own minima or saddles. RPBE has no dispersion term, so can put a state that dispersion binds, as it does a large adsorbed molecule, far too high. Short launches in RPBE start each run, seed its spins, and print the charges of r²SCAN+rVV10's orbitals, which they then hold still. Their energies and forces, of which VASP can warn, aren't used. HSE06's exact exchange is on VASP's coarser grid (PRECFOCK = Fast), which by an estimate puts about 1% of such cases off by 0.02 to 0.05 eV, or over 10% of a small value.", "search": "Paths were searched with the potential PET-MAD (PET-MAD-S 1.6, learned from r²SCAN without spin), with D3(BJ) added. From 1 choice of reacting atoms it relaxed 179 poses with the bonds half made, tried to climb from 26 of them to saddles, and drove the bonds from 16 other starts, and found 26 paths, repeats included. 4 of the lowest paths were then tried in DFT. The record gives one that runs downhill from the gas if there is one, and otherwise the lowest, preferring those without side reactions. Each saddle has a negative curvature in DFT, and was followed down on both sides. A lower path, or another reaction altogether, may exist. Any barrier between the gas and the path's start wasn't searched for in DFT. Beside those counts, a second search from 40 new starts, with another learned potential, offered DFT no further path. The lowest product was also sought by a second search, from new starts. Adsorbed forms were then sought again, by 236 relaxations on PET-MAD, this time also keeping those in which a proton passes to a base. DFT relaxed none of the new forms.", "clusters": "A value “on a cluster” is the slab's in HSE06-D3(BJ), plus the named method's less HSE06-D3(BJ)'s on H20Ge6O3Si3, which is cut from each structure around the reacting atoms, with H on its 13 cut bonds. A gas is its own cluster. Those runs are PySCF's, all-electron and scalar-relativistic (X2C), with density fitting and no counterpoise correction. The functionals are in x2c-TZVPPall with added diffuse functions, and the VV10 and rVV10 terms are evaluated on densities that were converged without them. Whatever the cluster leaves out, such as most of a molecule's binding by dispersion, stays the hybrid's. As a test of the cut, the change from r²SCAN+rVV10 to HSE06-D3(BJ) in the barrier differs by 0.00 eV between cluster and slab, or 0% of that value. In six steps of deposition, ωB97M-V's values on a cluster lay a mean 0.07 eV (6%) from its values on the whole slab in our DFT code, mostly binding more, and 0.19 eV (25%) for one adsorption.", "zero_point_terms": "They are harmonic, from the vibrations of 17 atoms at and around the reacting bonds, with all the others held. DFT's are from central differences of 0.03 Å, which soften the turning of an X–H, so that a free H₂'s or HF's reads up to about 200i cm⁻¹. "}, "known_errors": ["Where 17 saddles from the same search were set against experiments, mostly for small molecules on silicon and metals, r²SCAN+rVV10's energy from the gas was off by 0.38 eV on average (70% of their mean size), and too low in 16. Against seven measured activation energies of eliminations from silanes, halodisilanes and germanes in the gas, r²SCAN+rVV10 with zero-point terms was off by 0.18 eV on average (8%), and missed our mark on the changes between like reactions (0.28 eV off, or about 100% of their mean size). On those molecules ωB97M-V (7%) and CCSD(T) (5%) met our marks. The highest step of one atom's removal didn't predict the measured activation energies of eight whole etches of Si and SiO₂, and missed our mark. Three of those, all by halogens or their atoms, had a stage for which no path to a stable product was found, and the other five were off by 0.8 eV on average (about 80%). These checks, and any counts of repeated searches, are from calculations in our DFT code, another code. The quickest 26 of 28 steps that were searched afresh in both codes had the same sort of outcome, though in one a search found only a part of the path. Their r²SCAN+rVV10 barriers and other energies differed by a mean 0.018 eV (under 2%), and by at most 0.05 eV but for two reaction energies (0.13 and 0.28 eV), whose searches probably found different products. The other 2 weren't compared.", "In a random 44 steps with a whole barrier, a harder search from another seed moved that by a mean 0.04 eV (3%), and lowered no highest saddle by over 0.05 eV, but in two it found only a barrier 0.3 or 0.5 eV (5 or 48%) higher. Of eight with a partial or stray path, it lowered one by 1.05 eV (75% of those barriers' mean). Of 11 with no barrier, it gave a saddle in one. ", "Energies are electronic ones, extrapolated to no smearing, with no zero-point, thermal or entropy terms and no spin–orbit coupling. They hold for this slab and coverage, and the slab's size wasn't varied for this case.", "A lower adsorbed form may still lie nearby. "], "doubts": ["The alloy is one random arrangement, with each layer half Ge and every dimer Si–Ge, whereas Ge gathers at a real face.", "Some of these results are doubtful; see the notes after them."], "reacting_bonds": {"mechanism_searched": "The reacting Si atom gains OH, and the Ge atom from which it parts gains H. The proton goes by way of a second H₂O, which takes it and gives up one of its own.", "site_and_mechanism": "by a relay", "bonds_to_form": ["Si49–O85", "O88–H86", "Ge41–H89"], "bonds_to_break": ["O85–H86", "O88–H89", "Si49–Ge41"]}, "outcome": "One saddle was found on the path.", "values": [{"quantity": "barrier", "definition": "The energy of the saddle less that of the adsorbed complex. The path itself starts 0.51 eV above the latter, and no barrier between those two was calculated.", "eV": {"r²SCAN+rVV10": 1.69, "HSE06-D3(BJ)": 1.89, "rev-vdW-DF2": 1.67, "RPBE": 2.02, "ωB97M-V on a cluster": 1.91}, "agreement": "The slab's 3 methods with dispersion span 0.22 eV, or 13% of r²SCAN+rVV10's value.", "zero_point_term_to_add_eV": {"r²SCAN+rVV10": -0.12}}, {"quantity": "saddle's energy from the gas", "definition": "The energy of the saddle less that of the reactants apart. It's negative where the saddle lies below the gas's level.", "eV": {"r²SCAN+rVV10": 0.33, "HSE06-D3(BJ)": 0.62, "rev-vdW-DF2": 0.38, "RPBE": 1.43, "ωB97M-V on a cluster": 0.67}, "agreement": "The slab's 3 methods with dispersion agree on the sign, and span 0.29 eV, or 88% of r²SCAN+rVV10's value. RPBE, without dispersion, has the same sign as r²SCAN+rVV10.", "zero_point_term_to_add_eV": {"r²SCAN+rVV10": 0.08}}, {"quantity": "reverse barrier", "definition": "The energy of the saddle less that of the path's end.", "eV": {"r²SCAN+rVV10": 1.37, "HSE06-D3(BJ)": 1.42, "rev-vdW-DF2": 1.23, "RPBE": 1.38, "ωB97M-V on a cluster": 1.63}, "agreement": "The slab's 3 methods with dispersion span 0.19 eV, or 14% of r²SCAN+rVV10's value.", "zero_point_term_to_add_eV": {"r²SCAN+rVV10": -0.04}}, {"quantity": "adsorption energy", "definition": "The energy of the adsorbed complex less that of the reactants apart. It's negative where the gas binds, before it reacts. Only places near the reacting sites were searched.", "eV": {"r²SCAN+rVV10": -1.36, "HSE06-D3(BJ)": -1.27, "rev-vdW-DF2": -1.29, "RPBE": -0.59, "ωB97M-V on a cluster": -1.24}, "agreement": "The slab's 3 methods with dispersion agree on the sign, and span 0.09 eV, or 7% of r²SCAN+rVV10's value. RPBE, without dispersion, has the same sign as r²SCAN+rVV10.", "zero_point_term_to_add_eV": {"r²SCAN+rVV10": 0.2}}, {"quantity": "reaction energy", "definition": "The energy of the products apart less that of the reactants apart. It's negative where the step releases energy. The surface after was relaxed from this path's end, and may not be in its lowest form.", "eV": {"r²SCAN+rVV10": -0.33, "HSE06-D3(BJ)": -0.14, "rev-vdW-DF2": -0.2, "RPBE": 0.3, "ωB97M-V on a cluster": -0.3}, "agreement": "The slab's 3 methods with dispersion agree on the sign, and span 0.19 eV, or 58% of r²SCAN+rVV10's value. RPBE, without dispersion, has the opposite sign to r²SCAN+rVV10.", "zero_point_term_to_add_eV": {"r²SCAN+rVV10": 0.03}}, {"quantity": "reaction energy to the lowest product found", "definition": "The same equation's energy, to the lowest product of a separate search over sites and conformers, which a learned potential proposed and DFT relaxed. No path to that product was calculated. This case's series take this value. Its route or site: by a relay. In it Ge41 is bonded to H89, Ge36, Ge33 and Ge56; Si49 is bonded to O85, O73, Ge52 and Si42; O85 is bonded to H87 and Si49; H89 is bonded to Ge41.", "eV": {"r²SCAN+rVV10": -0.42, "HSE06-D3(BJ)": -0.23, "rev-vdW-DF2": -0.28, "RPBE": 0.23}, "agreement": "The slab's 3 methods with dispersion agree on the sign, and span 0.19 eV, or 45% of r²SCAN+rVV10's value. RPBE, without dispersion, has the opposite sign to r²SCAN+rVV10."}, {"quantity": "reaction energy before anything leaves", "definition": "The energy of the path's end less that of the reactants apart.", "eV": {"r²SCAN+rVV10": -1.04, "HSE06-D3(BJ)": -0.8, "rev-vdW-DF2": -0.85, "RPBE": 0.04, "ωB97M-V on a cluster": -0.96}, "agreement": "The slab's 3 methods with dispersion agree on the sign, and span 0.24 eV, or 23% of r²SCAN+rVV10's value. RPBE, without dispersion, has the opposite sign to r²SCAN+rVV10.", "zero_point_term_to_add_eV": {"r²SCAN+rVV10": 0.12}}, {"quantity": "desorption energy of what leaves", "definition": "The energy of the products apart less that of the path's end. It includes the surface's relaxation afterwards, and no barrier to it was searched for.", "eV": {"r²SCAN+rVV10": 0.7, "HSE06-D3(BJ)": 0.66, "rev-vdW-DF2": 0.64, "RPBE": 0.26, "ωB97M-V on a cluster": 0.66}, "agreement": "The slab's 3 methods with dispersion agree on the sign, and span 0.06 eV, or 9% of r²SCAN+rVV10's value. RPBE, without dispersion, has the same sign as r²SCAN+rVV10.", "zero_point_term_to_add_eV": {"r²SCAN+rVV10": -0.09}}], "rate_constants": {"about": "log₁₀ of rates in s⁻¹ over one saddle at one site, by harmonic transition-state theory. Each takes its method's energies, and r²SCAN+rVV10's quantum vibrations of the atoms that the zero-point terms cover, with those under 50 cm⁻¹ raised to that. The spread is that of the methods with dispersion. It isn't the whole error, since tunnelling, other paths, anharmonic motion and the other atoms' entropy are left out. None is given where a barrier is too low for the theory, or from a molecule that the method binds by under 3kT. They haven't been checked against measurements, and aren't rates of growth or etching.", "tables": [{"of": "From the adsorbed complex over the saddle. The molecule can desorb instead, so this doesn't rank gases by how readily they react.", "rates": [{"celsius": 25, "log10_per_second": {"r²SCAN+rVV10": -15.0, "HSE06-D3(BJ)": -18.4, "rev-vdW-DF2": -14.7, "RPBE": -20.5, "ωB97M-V on a cluster": -18.7}, "spread_in_decades": 4.0}, {"celsius": 250, "log10_per_second": {"r²SCAN+rVV10": -3.9, "HSE06-D3(BJ)": -5.8, "rev-vdW-DF2": -3.7, "RPBE": -7.0, "ωB97M-V on a cluster": -6.0}, "spread_in_decades": 2.3}, {"celsius": 600, "log10_per_second": {"r²SCAN+rVV10": 2.0, "HSE06-D3(BJ)": 0.8, "rev-vdW-DF2": 2.1, "RPBE": 0.1, "ωB97M-V on a cluster": 0.7}, "spread_in_decades": 1.4}]}, {"of": "Backwards from the path's end over the saddle. The molecule can desorb instead, so this doesn't rank gases by how readily they react.", "rates": [{"celsius": 25, "log10_per_second": {"r²SCAN+rVV10": -10.4, "HSE06-D3(BJ)": -11.2, "rev-vdW-DF2": -8.0, "RPBE": -10.7, "ωB97M-V on a cluster": -14.7}, "spread_in_decades": 6.7}, {"celsius": 250, "log10_per_second": {"r²SCAN+rVV10": -0.9, "HSE06-D3(BJ)": -1.3, "rev-vdW-DF2": 0.5, "RPBE": -1.0, "ωB97M-V on a cluster": -3.4}, "spread_in_decades": 3.9}, {"celsius": 600, "log10_per_second": {"r²SCAN+rVV10": 4.1, "HSE06-D3(BJ)": 3.8, "rev-vdW-DF2": 4.9, "RPBE": null, "ωB97M-V on a cluster": 2.6}, "spread_in_decades": 2.3}]}]}, "states": {"about": "All of these are r²SCAN+rVV10's, unless a key names another method. An atom's number is its place in the cell, and a bonded neighbour is any atom within about 1.3 times the sum of the covalent radii, which at a saddle can be a mere contact. Energies count from the surface before the step, with any arriving gas far away. An imaginary wavenumber is from DFT's curvature along a direction that the optimiser's model gave, so its size is roughly a lower limit. Stiff vibrations are the harmonic ones above 1300 cm⁻¹, of the atoms around the reacting bonds alone. A slab's gap and edges are those of the whole thin slab at its k-points, surface states and underside included, so they aren't the material's own. Those points omit Γ, so they can overstate even the slab's gap, and serve only to compare states. Where a molecule has no bound empty level, its LUMO is a state of its box. The dipole is the whole cell's, and is positive where its positive end is on top. Bader's charges are left out where their basins were doubtful, and on a slab with covalent bonds between like atoms, where their signs can mislead. Hirshfeld's are on another scale, and are usually several times smaller. ", "in_order": [{"state": "the surface before the step", "is": "a minimum", "lengths_Å": {"Si49–Ge41": 2.39}, "stiff_vibrations_per_cm": [2053, 2065, 3799], "bonded_neighbours_Å": {"Ge41": "Si49 2.39, Ge36 2.44, Ge56 2.45, Ge33 2.45", "Si49": "O73 1.66, Si42 2.36, Ge41 2.39, Ge52 2.47"}, "hirshfeld_charges_e": {"Ge41": -0.01, "Si49": 0.18}, "gap_eV": {"r²SCAN+rVV10": 1.49, "HSE06-D3(BJ)": 1.89}, "band_edges_from_the_vacuum_eV": {"r²SCAN+rVV10": {"highest_filled": -4.72, "lowest_empty": -3.24}, "HSE06-D3(BJ)": {"highest_filled": -5.0, "lowest_empty": -3.11}}, "dipole_e_Å": 0.22}, {"state": "the first arriving gas", "is": "a molecule of H₂O", "lengths_Å": {"O85–H86": 0.96}, "stiff_vibrations_per_cm": [1629, 3778, 3882], "bonded_neighbours_Å": {"O85": "H86 0.96, H87 0.96", "H86": "O85 0.96"}, "hirshfeld_charges_e": {"O85": -0.31, "H86": 0.15}, "homo_lumo_gap_eV": {"r²SCAN+rVV10": 7.19, "HSE06-D3(BJ)": 7.95}}, {"state": "the second arriving gas", "is": "a molecule of H₂O", "lengths_Å": {"O88–H89": 0.96}, "stiff_vibrations_per_cm": [1629, 3778, 3882], "bonded_neighbours_Å": {"O88": "H89 0.96, H90 0.96", "H89": "O88 0.96"}, "hirshfeld_charges_e": {"O88": -0.31, "H89": 0.15}, "homo_lumo_gap_eV": {"r²SCAN+rVV10": 7.19, "HSE06-D3(BJ)": 7.95}}, {"state": "the adsorbed complex", "is": "a minimum off the path, the lowest that was found with the gas whole, which may lie at another site", "energy_eV": -1.36, "lengths_Å": {"O88–H86": 2.79, "O85–H86": 0.97, "O88–H89": 0.98, "O85–H74": 1.69, "O88–H80": 1.85}, "bonded_neighbours_Å": {"H74": "O73 0.99", "H80": "O79 0.98", "O85": "H86 0.97, H87 0.97", "H86": "O85 0.97", "O88": "H90 0.96, H89 0.98", "H89": "O88 0.98"}, "hirshfeld_charges_e": {"H74": 0.11, "H80": 0.12, "O85": -0.25, "H86": 0.13, "O88": -0.25, "H89": 0.12}, "gap_eV": {"r²SCAN+rVV10": 1.47, "HSE06-D3(BJ)": 1.88}, "dipole_e_Å": 0.18}, {"state": "the path's start", "is": "a minimum", "energy_eV": -0.85, "lengths_Å": {"Si49–O85": 2.15, "O88–H86": 1.6, "Ge41–H89": 3.31, "O85–H86": 1.01, "O88–H89": 0.97, "Si49–Ge41": 2.41}}, {"state": "the saddle", "is": "a saddle", "energy_eV": 0.33, "lengths_Å": {"Si49–O85": 1.7, "O88–H86": 1.03, "Ge41–H89": 1.83, "O85–H86": 1.48, "O88–H89": 1.2, "Si49–Ge41": 3.5}, "angles_deg": {"H86–O85–Si49": 129, "Ge41–Si49–O85": 75, "O85–H86–O88": 157, "H89–O88–H86": 91, "O88–H89–Ge41": 163, "Si49–Ge41–H89": 66}, "imaginary_wavenumber_per_cm": 718, "stiff_vibrations_per_cm": [1475, 1561, 2002, 2042, 2722, 3470, 3572, 3731], "bonded_neighbours_Å": {"Ge41": "H89 1.83, Ge33 2.44, Ge36 2.44, Ge56 2.46", "Si49": "O73 1.66, O85 1.70, Ge52 2.42, Si42 2.45", "O85": "H87 0.97, Si49 1.70", "H86": "O88 1.03", "O88": "H90 0.98, H86 1.03, H89 1.20", "H89": "O88 1.20, Ge41 1.83"}, "hirshfeld_charges_e": {"Ge41": -0.07, "Si49": 0.29, "O85": -0.24, "H86": 0.12, "O88": -0.15, "H89": 0.05}, "gap_eV": {"r²SCAN+rVV10": 1.38, "HSE06-D3(BJ)": 1.76}, "dipole_e_Å": 0.41}, {"state": "the path's end", "is": "a minimum", "energy_eV": -1.04, "lengths_Å": {"Si49–O85": 1.67, "O88–H86": 0.97, "Ge41–H89": 1.54, "O85–H86": 1.98, "O88–H89": 3.45, "Si49–Ge41": 3.69}, "stiff_vibrations_per_cm": [1647, 2048, 2054, 2062, 3615, 3684, 3742, 3760], "bonded_neighbours_Å": {"Ge41": "H89 1.54, Ge36 2.41, Ge33 2.41, Ge56 2.43", "Si49": "O73 1.66, O85 1.67, Ge52 2.44, Si42 2.45", "O85": "H87 0.97, Si49 1.67", "H86": "O88 0.97", "O88": "H90 0.97, H86 0.97", "H89": "Ge41 1.54"}, "hirshfeld_charges_e": {"Ge41": 0.04, "Si49": 0.31, "O85": -0.27, "H86": 0.12, "O88": -0.26, "H89": -0.08}, "gap_eV": {"r²SCAN+rVV10": 1.61, "HSE06-D3(BJ)": 2.01}, "dipole_e_Å": 0.13}, {"state": "the surface after the step", "is": "a minimum", "lengths_Å": {"Si49–O85": 1.65, "Ge41–H89": 1.53, "Si49–Ge41": 3.67}, "stiff_vibrations_per_cm": [2040, 2050, 2074, 3621, 3789], "bonded_neighbours_Å": {"Ge41": "H89 1.53, Ge36 2.41, Ge33 2.41, Ge56 2.42", "Si49": "O73 1.65, O85 1.65, Ge52 2.44, Si42 2.45", "O85": "H87 0.96, Si49 1.65", "H89": "Ge41 1.53"}, "hirshfeld_charges_e": {"Ge41": 0.04, "Si49": 0.31, "O85": -0.29, "H89": -0.07}, "gap_eV": {"r²SCAN+rVV10": 1.61, "HSE06-D3(BJ)": 2.01}, "band_edges_from_the_vacuum_eV": {"r²SCAN+rVV10": {"highest_filled": -4.73, "lowest_empty": -3.12}, "HSE06-D3(BJ)": {"highest_filled": -5.01, "lowest_empty": -2.99}}, "dipole_e_Å": 0.21}, {"state": "the leaving gas", "is": "a molecule of H₂O", "lengths_Å": {"O88–H86": 0.96}, "stiff_vibrations_per_cm": [1629, 3778, 3882], "bonded_neighbours_Å": {"H86": "O88 0.96", "O88": "H90 0.96, H86 0.96"}, "hirshfeld_charges_e": {"H86": 0.15, "O88": -0.31}, "homo_lumo_gap_eV": {"r²SCAN+rVV10": 7.2, "HSE06-D3(BJ)": 7.96}}]}, "structures": {"about": "Positions in Å of the reacting groups and the atoms that hold them, with the vacuum along +z. The minima and saddles are r²SCAN+rVV10's. The slab is periodic in its plane, so two bonded atoms may be printed a cell apart.", "the path's start": "Ge33 2.74 5.47 12.63; Ge36 5.53 2.77 12.40; Ge41 4.23 4.08 14.00; Si42 6.99 6.83 13.87; Si49 5.96 5.21 15.26; Ge52 7.73 3.38 15.12; Ge56 3.26 2.13 15.13; O73 6.02 5.26 16.94; O85 4.47 6.69 15.70; H86 3.75 6.24 16.23; H87 4.86 7.32 16.32; O88 2.70 5.38 17.09; H89 2.89 4.44 17.00; H90 1.73 5.47 16.96", "the saddle": "Ge33 2.71 5.40 12.54; Ge36 5.54 2.87 12.45; Ge41 4.22 4.19 14.04; Si42 7.03 6.78 14.06; Si49 6.98 5.20 15.93; Ge52 8.00 3.12 15.24; Ge56 3.25 2.19 15.08; O73 8.05 5.67 17.12; O85 5.68 5.19 17.03; H86 4.30 5.72 16.86; H87 6.07 5.31 17.91; O88 3.40 5.85 16.39; H89 3.82 5.37 15.38; H90 3.22 6.81 16.27", "the path's end": "Ge33 2.66 5.50 12.54; Ge36 5.54 2.78 12.36; Ge41 4.08 4.03 13.82; Si42 7.03 6.82 14.05; Si49 6.84 5.25 15.93; Ge52 7.94 3.19 15.24; Ge56 3.26 2.17 15.15; O73 7.83 5.72 17.17; O85 5.41 5.21 16.79; H86 3.44 5.28 16.77; H87 5.62 5.34 17.72; O88 2.54 5.64 16.89; H89 5.00 5.01 14.56; H90 2.67 6.59 16.85"}, "notes_on_the_results": {"doubts": ["The path's start lies 0.51 eV above the adsorbed complex. No path up to it was converged, so a higher saddle may lie there.", "Another proposed path, which might be lower, came to nothing in DFT. It reacted in another way first."]}, "run_times": ["search for the step's paths with the learned potential PET-MAD and D3(BJ) (90 atoms): 2,744 s on 16 vCPUs (Intel Xeon).", "starts for a second search with the learned potential PET-MAD and D3(BJ) (90 atoms): 297 s on 8 vCPUs (AMD EPYC).", "searches for saddles and their ends with a learned potential, and not DFT (90 atoms): 229 s on one shared H100.", "search for the lowest product with the learned potential PET-MAD and D3(BJ), 2 runs (87 to 90 atoms): 299 to 395 s each on 16 vCPUs (AMD EPYC).", "first guesses at the step's saddles with the learned potential PET-MAD and D3(BJ) (87 atoms): 395 s on 16 vCPUs (AMD EPYC).", "relaxations with a learned potential, and not DFT (87 atoms): 51 s on one shared H100.", "checks of the proposed structures with the learned potential PET-MAD and D3(BJ) (87 atoms): 25 s on 8 vCPUs (AMD EPYC).", "search for adsorbed complexes with the learned potential PET-MAD and D3(BJ), 2 runs (90 atoms): 639 to 715 s each on 16 vCPUs (AMD EPYC, Intel Xeon).", "single points of a molecule or a capped cluster in HSE06-D3(BJ), ωB97M-V, r²SCAN+rVV10, in a triple-zeta basis, in PySCF, 5 runs (26 to 32 atoms): 292 to 481 s each on 16 vCPUs (AMD EPYC).", "single points of a molecule or a capped cluster in HSE06-D3(BJ), ωB97M-V, r²SCAN+rVV10, in a triple-zeta basis, in PySCF, 2 runs (3 atoms): 8 to 12 s each on 8 vCPUs (AMD EPYC)."]}